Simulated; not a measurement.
{"formula": "Na2SrCeCl8", "space_group": "P2/m", "property": "band gap", "method": {"name": "HSE06, without phonons or spin–orbit coupling, but for the values that name the coupling", "program": "dft", "known_error": "In our three tests on gaps that end in an empty f level, HSE06 without spin–orbit coupling lay 0 to 1.1 eV above the measured optical gap."}, "notes": ["Coordinates of k are in the reciprocal axes of the conventional cell."], "values": {"band_gap_eV": 2.08, "gap_type": "direct", "valence_top_at": "Γ", "conduction_bottom_at": "Γ", "least_direct_gap_eV": 2.08, "band_gap_with_spin_orbit_eV": 1.99}, "structure": {"cell": {"a": 6.252, "b": 8.554, "c": 6.438, "beta": 91.27}, "sites": [["Na", "2i", 0, 0.2383, 0], ["Sr", "1g", 0.5, 0, 0.5], ["Ce", "1h", 0.5, 0.5, 0.5], ["Cl", "2m", 0.233, 0, 0.1526], ["Cl", "2n", 0.247, 0.5, 0.1708], ["Cl", "4o", 0.2637, 0.2744, 0.6553]], "relaxed_in": "r²SCAN+rVV10", "starting_structure": "a calculated one from the Alexandria database"}, "ground_state": {"method": "r²SCAN+rVV10", "program": "dft", "energy_above_hull_meV_per_atom": 61, "band_gap_eV": 0.77, "magnetic_order": "none"}, "notes_on_the_results": {"notes": ["The conduction bands are as low at the zone-boundary point k = (0.5, 0.5, −0.5), to within 0.01 eV.", "The gap with spin–orbit coupling is HSE06's, less the 0.09 eV that the coupling takes from the gap in r²SCAN on this structure."]}, "run_times": {"this_property": ["HSE06 single point with band energies (12 atoms, 54 k-points, bands at 8 k-points): 7.4 min on 16 vCPUs (Intel Xeon).", "r²SCAN single point, 2 runs (12 atoms): 16 s (36 k-points) and 31 s (108 k-points) on 4 vCPUs (Intel Xeon).", "r²SCAN single point with band energies, 2 runs (12 atoms, 72 k-points): 11 s (bands at 34 k-points) and 14 s (bands at 145 k-points) on 16 vCPUs (Intel Xeon).", "r²SCAN+SOC single point with band energies (12 atoms, 54 k-points, with a search for the band edges over many further k-points): 22 s on 16 vCPUs (Intel Xeon).", "Together these used 2.2 vCPU-hours.", "Of these, the runs added for a study of the band edges with spin–orbit coupling (methods run: r²SCAN, r²SCAN+SOC) used 16 vCPU-minutes.", "A calculation may also rest on runs that weren't added for it."]}}